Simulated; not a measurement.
{"material": "amorphous SiO₂/largely crystalline HfO₂ with an oxide layer of 50% Al and 50% Ti, at 3.6×10¹⁴ cations/cm²", "family": "thinner and thicker dipole layers between amorphous silica and largely crystalline hafnia", "design": {"dopant": "Al", "codopant": "Ti", "share": 50, "cations": 4}, "added_cations_1e14_per_cm2": {"Al": 1.81, "Ti": 1.81}, "method": "Learned potentials made this structure. NEP89 quenched the two films, and PET-MAD relaxed them, and then, with every mass set to 25 u, melted the middle of the stack at 5000 K, held it at 3200 K for 4.5 ps, cooled it to 1400 K in 9 ps and then to 100 K, and relaxed it. r²SCAN at 500 eV (PAW, Γ point, dipole correction) then relaxed it for up to 12 steps, towards 0.12 eV/Å. Atoms tagged 0 stayed where the potentials put them, and those tagged 2 moved as one body. The undoped stacks' and crystalline oxides' values were calculated beforehand in the DFT code, with the same PAW files. A threshold shift is the vacuum step of a blank, which is the same stack with a layer of HfO₂, less this stack's. The blank's layer has as many cations as this one. What HSE06 adds to the blank is taken from a blank with eight. No cell was tested for whether bonds still join the silica to the hafnia.", "check_against_measurements": "At this dose the method failed its check. With La, Al and Y, mean shifts from the blank were 0.165 V off, where predicting no shift gives 0.166, though the three came out in the measured order. From the stack with no layer, which wasn't the check's zero, they were 0.05 V off. The measured values were interpolated or scaled from other doses, and the other elements and quantities are unchecked at this one. Measured with Al alone, in other stacks: +40 mV for each 10¹⁴/cm² (Suarez-Segovia et al., IEEE Electron Device Letters), and +0.12 V for 0.56 nm of its oxide (Zheng et al., IEEE Transactions on Electron Devices, 2022). Measured with Ti alone, in other stacks: about +0.25 V for 1 nm of its oxide (Maeng et al., Applied Physics Letters 96, 082905, 2010).", "limits": "There is no silicon channel, gate metal or fixed charge, and the layer was put at the interface by hand. The potentials have no explicit long-range electrostatics. PET-MAD's energies favour large dipoles more than r²SCAN's do, so it probably exaggerates differences between layers. The slab's free faces can set its gap. The melt's height is fixed by an assumed volume for each oxide, which the added thickness mostly repeats.", "note": "This is one small glass. Its step scatters from glass to glass by 0.6 to 1.2 V, depending on the layer, so only the mean of many is a prediction. A state's shares are as the DFT code divides it among the atoms, and another division would give other shares.", "zero_of_the_shifts": "The blank only adds HfO₂ to HfO₂, which should shift nothing, yet its vacuum step lies 0.21 ± 0.05 V from that of the stack with no layer, for an unknown cause. So the zero of these shifts is unsure by about that much, and those from the blank were mostly more negative than the measured ones.", "threshold_shift_of_all_cells_V": {"mean": 0.027, "standard_error": 0.071, "cells": 127, "mean_from_the_stack_with_no_layer": 0.244}, "r2SCAN": {"vacuum_step_hafnia_less_silica_eV": -2.124, "slab_gap_eV": 3.666, "highest_filled_state_shares": {"Si": 0.0, "O": 0.94, "Hf": 0.04, "Al": 0.01, "Ti": 0.0}, "lowest_empty_state_shares": {"Si": 0.01, "O": 0.23, "Hf": 0.04, "Al": 0.0, "Ti": 0.71}, "threshold_shift_V": -0.283, "largest_force_left_eV_per_angstrom": 0.071, "dopants": {"Al": {"effective_coordination_number": 3.9, "oxygen_bond_angstrom": 1.777, "share_of_its_oxygens_on_Si": 0.38, "share_of_its_oxygens_on_Hf": 0.75}, "Ti": {"effective_coordination_number": 4.33, "oxygen_bond_angstrom": 1.867, "share_of_its_oxygens_on_Si": 0.56, "share_of_its_oxygens_on_Hf": 0.67}}, "Si_O_Si_bridges": 39, "oxygens_on_one_Si": 18, "O_O_bonds": 0}, "structure_from_the_learned_potentials": {"cell_angstrom": [10.5, 10.5, 27.0], "elements": "Si O O O O O Si O O O O O Si Si O Si O O O Si O O O Si O Si Si Si O O Si Si O Si Si Si O O O Si Si O Si O O Si O O O O O Si O Si O O O O Si O Si O Si O O O O O O O O O O O O O O O Hf Hf O O O O O Hf Hf Hf Hf O O O O O O O Hf O Hf Hf O Hf O Hf Hf O O O O O Hf O O O O O O Hf O O O Hf O O Hf Hf O Hf O O Hf O Hf Hf O Hf O O O O O O Hf Hf Al Ti Al Ti O O O O O O O", "tags": "11011111001111111000010010000111011000100000100000101010101000101110011111122212122121211121221121222221222111211212211212111112221221221112221111111111111", "positions_angstrom": [[0.647, 3.614, 10.45], [9.324, 6.787, 13.178], [5.498, 1.942, 7.574], [4.251, 9.011, 11.084], [7.346, 8.222, 14.371], [6.476, 8.825, 12.147], [1.995, 6.144, 9.087], [4.308, 7.259, 16.293], [8.62, 5.064, 6.475], [3.021, 6.167, 7.781], [8.181, 7.505, 10.99], [10.227, 4.29, 11.564], [5.808, 9.327, 10.69], [7.21, 0.96, 12.008], [3.053, 6.479, 10.284], [7.308, 3.961, 12.701], [6.033, 4.033, 13.73], [2.45, 4.68, 5.572], [6.457, 4.384, 7.803], [3.416, 8.642, 6.036], [3.221, 0.674, 7.214], [8.191, 5.818, 9.051], [1.993, 8.897, 6.831], [6.089, 3.212, 6.752], [0.934, 4.909, 17.705], [8.752, 9.887, 7.097], [2.376, 6.126, 6.266], [6.188, 8.374, 7.586], [5.011, 3.895, 5.749], [3.802, 1.674, 9.704], [4.46, 5.681, 10.727], [3.584, 2.806, 10.877], [9.232, 0.253, 5.797], [7.418, 6.212, 10.421], [2.922, 1.51, 16.858], [0.744, 7.982, 7.358], [3.233, 3.182, 7.567], [9.786, 8.64, 7.269], [1.013, 7.434, 8.878], [7.53, 5.58, 7.59], [8.826, 3.444, 6.376], [0.48, 1.343, 7.415], [0.002, 1.269, 5.855], [3.533, 9.895, 5.005], [1.147, 4.778, 9.354], [3.462, 3.5, 5.968], [7.404, 2.807, 5.904], [4.726, 8.61, 6.969], [8.807, 0.345, 8.416], [3.287, 2.171, 5.061], [8.487, 4.319, 13.81], [3.953, 1.818, 8.116], [9.754, 9.144, 13.762], [2.821, 0.724, 5.608], [4.343, 4.137, 10.312], [9.991, 2.781, 5.448], [4.213, 2.432, 12.289], [9.069, 2.975, 7.918], [4.724, 3.645, 18.284], [6.768, 6.92, 7.168], [9.789, 1.638, 8.475], [0.836, 6.633, 6.428], [9.738, 0.293, 13.522], [7.237, 9.408, 6.923], [8.634, 0.148, 12.21], [10.438, 2.24, 9.842], [2.025, 3.076, 11.1], [3.229, 7.18, 5.354], [1.272, 0.677, 5.094], [7.397, 5.068, 11.561], [7.459, 2.546, 11.931], [6.141, 8.767, 9.19], [4.231, 8.111, 13.822], [9.579, 7.209, 16.051], [9.286, 1.584, 18.238], [10.218, 5.14, 21.946], [2.161, 5.146, 21.985], [7.729, 3.398, 20.177], [2.749, 8.474, 16.716], [1.013, 10.39, 21.566], [0.87, 5.639, 13.929], [10.255, 3.389, 19.988], [2.162, 8.639, 21.985], [6.265, 0.756, 13.338], [4.962, 5.152, 21.927], [10.403, 10.267, 17.9], [3.593, 8.644, 20.45], [10.033, 3.63, 17.899], [4.754, 2.066, 14.128], [3.342, 2.367, 15.563], [4.964, 1.651, 21.928], [1.853, 8.419, 12.877], [10.255, 6.892, 19.989], [5.004, 6.896, 19.968], [1.634, 9.345, 15.263], [8.986, 10.081, 16.494], [8.846, 5.147, 20.473], [0.789, 0.638, 13.239], [8.845, 1.648, 20.472], [1.013, 6.892, 21.567], [7.731, 6.899, 20.177], [6.254, 10.4, 21.56], [4.963, 8.649, 21.924], [0.534, 7.476, 14.502], [1.014, 3.391, 21.567], [2.475, 10.392, 20.167], [5.003, 3.395, 19.972], [6.337, 9.947, 15.924], [5.926, 4.19, 17.395], [3.823, 2.268, 18.125], [6.255, 3.398, 21.56], [9.016, 5.243, 18.389], [9.169, 8.498, 18.348], [7.403, 5.149, 21.99], [3.676, 0.047, 16.863], [2.477, 3.395, 20.17], [10.218, 8.648, 21.944], [5.66, 9.402, 14.038], [1.383, 1.308, 17.327], [2.164, 1.641, 21.985], [6.928, 6.277, 16.373], [6.255, 6.899, 21.557], [8.629, 3.352, 16.405], [1.209, 8.7, 18.062], [5.355, 6.635, 17.73], [7.898, 8.282, 16.419], [5.802, 6.323, 10.077], [3.594, 1.644, 20.453], [7.405, 1.651, 21.995], [7.727, 10.401, 20.178], [7.085, 4.337, 15.602], [7.402, 8.651, 21.991], [3.593, 5.147, 20.452], [5.459, 10.076, 17.846], [2.474, 6.894, 20.165], [8.845, 8.65, 20.471], [1.545, 6.96, 16.248], [6.586, 1.145, 17.948], [6.521, 8.335, 17.953], [5.002, 10.398, 19.971], [10.222, 1.641, 21.941], [10.253, 10.388, 19.986], [0.122, 6.801, 17.79], [7.898, 1.354, 16.391], [9.971, 5.114, 13.062], [3.482, 7.764, 12.259], [2.114, 10.081, 13.734], [8.351, 8.233, 12.735], [3.894, 5.047, 18.388], [3.817, 0.197, 13.947], [6.333, 2.377, 15.511], [3.966, 8.555, 18.42], [6.389, 0.375, 10.724], [8.954, 1.217, 14.562], [4.335, 6.084, 12.276]]}, "structure_after_r2SCAN": {"cell_angstrom": [10.5, 10.5, 27.0], "elements": "Si O O O O O Si O O O O O Si Si O Si O O O Si O O O Si O Si Si Si O O Si Si O Si Si Si O O O Si Si O Si O O Si O O O O O Si O Si O O O O Si O Si O Si O O O O O O O O O O O O O O O Hf Hf O O O O O Hf Hf Hf Hf O O O O O O O Hf O Hf Hf O Hf O Hf Hf O O O O O Hf O O O O O O Hf O O O Hf O O Hf Hf O Hf O O Hf O Hf Hf O Hf O O O O O O Hf Hf Al Ti Al Ti O O O O O O O", "tags": "11011111001111111000010010000111011000100000100000101010101000101110011111122212122121211121221121222221222111211212211212111112221221221112221111111111111", "positions_angstrom": [[0.72, 3.559, 10.397], [9.475, 6.568, 13.155], [5.498, 1.942, 7.574], [4.346, 8.914, 11.147], [7.48, 7.947, 14.304], [6.596, 8.651, 12.114], [2.026, 6.134, 9.092], [4.472, 6.742, 16.225], [8.62, 5.064, 6.475], [3.021, 6.167, 7.781], [8.302, 7.334, 10.978], [10.245, 4.198, 11.475], [5.891, 9.214, 10.699], [7.373, 0.793, 11.978], [3.127, 6.398, 10.282], [7.456, 3.769, 12.652], [6.208, 3.755, 13.71], [2.45, 4.68, 5.572], [6.457, 4.384, 7.803], [3.416, 8.642, 6.036], [3.221, 0.674, 7.214], [8.243, 5.739, 9.03], [1.993, 8.897, 6.831], [6.089, 3.212, 6.752], [1.169, 4.508, 17.552], [8.752, 9.887, 7.097], [2.376, 6.126, 6.266], [6.188, 8.374, 7.586], [5.011, 3.895, 5.749], [3.82, 1.602, 9.697], [4.529, 5.574, 10.701], [3.64, 2.719, 10.883], [9.232, 0.253, 5.797], [7.489, 6.069, 10.417], [3.146, 1.117, 16.809], [0.744, 7.982, 7.358], [3.233, 3.182, 7.567], [9.786, 8.64, 7.269], [1.042, 7.423, 8.883], [7.53, 5.58, 7.59], [8.826, 3.444, 6.376], [0.48, 1.343, 7.415], [0.002, 1.269, 5.855], [3.533, 9.895, 5.005], [1.202, 4.752, 9.336], [3.462, 3.5, 5.968], [7.404, 2.807, 5.904], [4.726, 8.61, 6.969], [8.807, 0.345, 8.416], [3.287, 2.171, 5.061], [8.653, 4.088, 13.758], [3.953, 1.818, 8.116], [9.908, 8.914, 13.687], [2.821, 0.724, 5.608], [4.42, 4.032, 10.304], [9.991, 2.781, 5.448], [4.278, 2.301, 12.279], [9.069, 2.975, 7.918], [4.992, 3.211, 18.206], [6.768, 6.92, 7.168], [9.789, 1.638, 8.475], [0.836, 6.633, 6.428], [9.896, 0.058, 13.457], [7.237, 9.408, 6.923], [8.793, -0.031, 12.148], [10.498, 2.192, 9.819], [2.085, 3.036, 11.09], [3.229, 7.18, 5.354], [1.272, 0.677, 5.094], [7.45, 4.915, 11.55], [7.635, 2.372, 11.86], [6.162, 8.674, 9.196], [4.328, 7.944, 13.899], [9.777, 6.842, 15.962], [9.517, 1.158, 18.155], [10.476, 4.692, 21.855], [2.419, 4.698, 21.894], [7.987, 2.95, 20.086], [2.984, 8.07, 16.598], [1.271, 9.942, 21.475], [1.073, 5.416, 13.776], [10.513, 2.942, 19.898], [2.42, 8.192, 21.894], [6.42, 0.572, 13.3], [5.221, 4.704, 21.836], [10.636, 9.846, 17.797], [3.851, 8.197, 20.36], [10.296, 3.205, 17.798], [4.903, 1.864, 14.081], [3.522, 2.05, 15.559], [5.222, 1.203, 21.838], [1.975, 8.234, 12.832], [10.513, 6.444, 19.898], [5.262, 6.449, 19.878], [1.803, 9.058, 15.234], [9.186, 9.701, 16.417], [9.104, 4.7, 20.382], [0.949, 0.419, 13.226], [9.104, 1.2, 20.382], [1.271, 6.445, 21.477], [7.989, 6.452, 20.087], [6.512, 9.952, 21.47], [5.221, 8.201, 21.834], [0.704, 7.216, 14.413], [1.273, 2.944, 21.477], [2.733, 9.944, 20.076], [5.261, 2.947, 19.882], [6.542, 9.653, 15.866], [6.208, 3.825, 17.385], [4.084, 1.825, 18.064], [6.514, 2.951, 21.469], [9.275, 4.811, 18.302], [9.404, 8.073, 18.254], [7.661, 4.702, 21.899], [3.888, -0.352, 16.775], [2.736, 2.947, 20.08], [10.476, 8.2, 21.854], [5.812, 9.196, 13.993], [1.615, 0.914, 17.296], [2.423, 1.193, 21.894], [7.151, 5.914, 16.307], [6.514, 6.452, 21.466], [8.848, 2.967, 16.346], [1.451, 8.278, 17.968], [5.568, 6.23, 17.656], [8.099, 7.903, 16.337], [5.879, 6.228, 10.084], [3.852, 1.196, 20.362], [7.664, 1.203, 21.904], [7.985, 9.953, 20.088], [7.315, 3.978, 15.562], [7.661, 8.203, 21.9], [3.852, 4.699, 20.362], [5.673, 9.693, 17.774], [2.733, 6.447, 20.075], [9.103, 8.202, 20.381], [1.739, 6.61, 16.107], [6.793, 0.768, 17.93], [6.733, 7.96, 17.859], [5.26, 9.95, 19.881], [10.481, 1.194, 21.851], [10.512, 9.94, 19.895], [0.349, 6.389, 17.68], [8.078, 0.982, 16.354], [10.112, 4.911, 13.016], [3.615, 7.616, 12.281], [2.272, 9.869, 13.73], [8.492, 8.008, 12.707], [4.12, 4.586, 18.305], [3.977, -0.004, 13.881], [6.501, 2.064, 15.492], [4.203, 8.116, 18.312], [6.506, 0.238, 10.717], [9.094, 0.929, 14.523], [4.436, 5.942, 12.262]]}, "run_times": ["melt and quench of 2 cells with the learned potential PET-MAD, 64 runs (155 atoms): 1,878 to 4,129 s each on 4 vCPUs (AMD EPYC, Intel Xeon).", "r²SCAN relaxation, 128 runs (155 atoms): 105 to 705 s each on 16 vCPUs (AMD EPYC, Intel Xeon).", "HSE06 single point, 4 runs (155 atoms): 358 to 824 s each on 16 vCPUs (AMD EPYC, Intel Xeon)."]}